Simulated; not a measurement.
{"formula": "BiAuO2", "space_group": "P2_1/m", "property": "spin–orbit splittings at the band edges", "method": {"name": "r²SCAN with spin–orbit coupling", "program": "dft", "known_error": "In our tests on 11 semiconductors with no atom heavier than tellurium, r²SCAN's split-off energies were typically 5% under the measured ones (in Carrier and Wei, arXiv:cond-mat/0403409), while its gaps are usually too narrow, and its spin splittings have had only one test against measurement (Sakano et al., arXiv:1205.3005)."}, "notes": ["The bands, and so the gap, were made self-consistent with spin–orbit coupling, with no atom moved.", "The crystal has an inversion, which with time reversal keeps every level twofold, so no band's spins are split.", "Coordinates of k are in the reciprocal axes of the conventional cell.", "The remaining notes are on the crystal's structure and ground state.", "In our tests on compounds of Rh, Ir, Pd, Pt or Au with oxygen or a halogen, the gap in r²SCAN was typically 30 to 50% narrower than HSE06's, which may itself be too wide.", "With spin–orbit coupling a gap in r²SCAN is usually too narrow, so it needn't be nearer the real one than the gap without."], "caution": "The crystal's structure or ground state is in some doubt; see the notes after the results.", "structure": {"cell": {"a": 6.435, "b": 3.612, "c": 6.717, "beta": 116.11}, "sites": [["Bi", "2e", 0.0695, 0.25, 0.2657], ["Au", "2e", 0.4706, 0.25, 0.8115], ["O", "2e", 0.1215, 0.25, 0.6925], ["O", "2e", 0.8172, 0.25, 0.9171]], "relaxed_in": "r²SCAN", "starting_structure": "a calculated one from the Materials Project"}, "values": {"r²SCAN_gap_without_the_coupling_eV": 1.31, "r²SCAN_gap_with_the_coupling_eV": 1.05, "valence_top_at": "near k = (0.49, 0.38, −0.47)", "conduction_bottom_at": "zone-boundary point k = (0.5, 0, 0)", "valence_spin_splitting_meV": 0, "valence_spin_splitting_coefficient_α_eV_Å": 0, "conduction_spin_splitting_meV": 0, "conduction_spin_splitting_coefficient_α_eV_Å": 0}, "ground_state": {"method": "r²SCAN", "program": "dft", "energy_above_hull_meV_per_atom": 49, "magnetic_order": "none"}, "notes_on_the_results": {"notes": ["Without the coupling, neither edge is a threefold level that lies clear of the other bands, so no split-off energy is given.", "The remaining notes are on the crystal's structure and ground state.", "Learned potentials relaxed some other structures of this formula and put them higher, and DFT didn't calculate them, so one may still be lower."]}, "run_times": {"this_property": ["r²SCAN+SOC single point with band energies (8 atoms, 64 k-points, with a search for the band edges over many further k-points): 11 s on 16 vCPUs (AMD EPYC)."]}}